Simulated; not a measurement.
{"formula": "Co2MnSi", "space_group": "Fm-3m", "property": "lattice thermal conductivity", "of": {"temperature_K": 300}, "method": {"name": "the phonons' Boltzmann equation with three-phonon, four-phonon and isotope scattering but none by electrons or spins, and wave-like tunnelling between branches, on forces from r²SCAN", "program": "The DFT code, phono3py 4.13 and FourPhonon 1.3, with our own scripts for the force constants", "known_error": "In our test on six metals, against the lattice's part in published calculations that have the electrons' scattering, three came within 15% and three were about 2 to 4 times too high, and four carbides and nitrides that we checked for their high values were 4 to 9 times too high."}, "notes": ["The crystal is taken as perfectly ordered, and any mixing of its elements on one kind of site, as in a solid solution, would usually lower the conductivity, and greatly if their masses differ widely.", "The conductivity is a mean over directions, for the perfect lattice as it is at 0 K, whether or not that survives to this temperature.", "The force constants were fitted to the forces in 72 randomly displaced supercells, without the long-range forces of Born charges, which need a gap.", "The forces are those of its ferromagnetic order at 0 K. Heat that the spins carry is left out, and so is their scattering of phonons.", "In r²SCAN the crystal has no gap, or one of under 0.1 eV. Heat that electrons carry, which is most of a good metal's, is left out, and so is their scattering of phonons. In our test, InAs, InSb and black phosphorus, whose calculated gaps are under 0.1 eV, came within 13% of their measured conductivities. Cu, TiC and θ-TaN came within 15% of the lattice's part in published calculations that have that scattering, but W was 4 times as high. Al was about 2 to 3.5 times as high as published even without it.", "The strongest bonds set the cubic forces' share, which says little of a loosely held atom.", "The carriers' medians are weighted by the heat that each mode carries, and that of the free path needn't be the product of the other two. These medians follow whichever modes still carry the heat, so more scattering can raise them.", "Branches are counted from the lowest at each wavevector.", "The phonons' mesh has 3,375 wavevectors, and a listed mode's share of the heat is that of all its equivalent wavevectors together. The modes nearest Γ also stand for the longer waves that the mesh misses, so their shares, and those of the lowest frequencies, depend on the mesh.", "Tunnelling between branches is in the conductivity, and is left out of the shares of the heat and of the medians. Tunnelling isn't calculated again for any figure in grains, with one isotope or without four-phonon scattering.", "The grains' walls are taken to scatter every phonon.", "The heat capacity and the diffusivity too are the vibrations' alone.", "The supercells' electrons are smeared by 0.2 eV, which weakens any anomaly that comes from the Fermi surface.", "Wavevectors q are in the reciprocal axes of the conventional cell.", "The remaining notes are on the crystal's structure and ground state.", "r²SCAN can give a metal moments that are too large, or that the real one lacks, and can choose the wrong order."], "structure": {"cell": {"a": 5.584}, "sites": [["Co", "8c", 0.25, 0.25, 0.25], ["Mn", "4a", 0, 0, 0], ["Si", "4b", 0.5, 0.5, 0.5]], "relaxed_in": "r²SCAN", "starting_structure": "a calculated one from the Materials Project"}, "values": {"conductivity_W_per_m_K": 32, "isotopically_pure_conductivity_W_per_m_K": 32, "conductivity_in_100_nm_grains_W_per_m_K": 22, "lattice_thermal_diffusivity_mm2_per_s": 9.5, "isochoric_heat_capacity_MJ_per_m3_K": 3.32, "heat_carriers": {"median_free_path_nm": 28, "median_speed_km_per_s": 3.2, "median_lifetime_ps": 10, "percent_of_heat_capacity_that_carries_half_the_heat": 6.9}, "frequency_below_which_heat_is_carried_cm-1": {"50%": 156, "90%": 280}, "percent_of_heat_by_frequency_cm-1": {"0 to 50": 6, "50 to 100": 19, "100 to 150": 21, "150 to 200": 21, "200 to 250": 17, "250 to 300": 13, "over 300": 4}, "percent_of_heat_by_branch": {"1": 26, "2": 19, "3": 25, "4": 5, "5": 6, "6": 5, "7 to 12": 14}, "modes_that_carry_the_most_heat": [{"branch": 3, "at": "q = (2/15, 0, 0)", "equivalent_wavevectors": 6, "frequency_cm-1": 54, "speed_km_per_s": 6.6, "lifetime_ps": 74, "percent_of_heat": 2.9}, {"branch": 3, "at": "q = (1/15, 1/15, 1/15)", "equivalent_wavevectors": 8, "frequency_cm-1": 53, "speed_km_per_s": 7.5, "lifetime_ps": 34, "percent_of_heat": 2.4}, {"branch": 3, "at": "q = (1/5, 1/15, 1/15)", "equivalent_wavevectors": 24, "frequency_cm-1": 93, "speed_km_per_s": 6.7, "lifetime_ps": 14, "percent_of_heat": 1.8}, {"branch": 1, "at": "q = (1/15, 1/15, 1/15)", "equivalent_wavevectors": 8, "frequency_cm-1": 27, "speed_km_per_s": 3.8, "lifetime_ps": 85, "percent_of_heat": 1.6}, {"branch": 2, "at": "q = (1/15, 1/15, 1/15)", "equivalent_wavevectors": 8, "frequency_cm-1": 27, "speed_km_per_s": 3.8, "lifetime_ps": 85, "percent_of_heat": 1.6}, {"branch": 3, "at": "q = (1/3, 1/5, 1/15)", "equivalent_wavevectors": 48, "frequency_cm-1": 156, "speed_km_per_s": 5.2, "lifetime_ps": 12, "percent_of_heat": 1.6}, {"branch": 1, "at": "q = (1/5, 1/15, 1/15)", "equivalent_wavevectors": 24, "frequency_cm-1": 53, "speed_km_per_s": 4.3, "lifetime_ps": 25, "percent_of_heat": 1.2}, {"branch": 1, "at": "q = (2/15, 2/15, 0)", "equivalent_wavevectors": 12, "frequency_cm-1": 38, "speed_km_per_s": 3.3, "lifetime_ps": 73, "percent_of_heat": 1.2}], "heat_capacity_weighted_anharmonic_linewidth_percent_of_frequency": 0.35, "cubic_forces_at_classical_thermal_displacements_percent_of_harmonic": 13, "four_phonon_percent_of_heat_carrying_phonons_scattering": 8, "tunnelling_percent_of_conductivity": 1}, "measured": ["Measured: thermal conductivity 79 W/(m K) (300 K, total)."], "ground_state": {"method": "r²SCAN", "program": "dft", "energy_above_hull_meV_per_atom": 0, "magnetic_order": "ferromagnetic"}, "notes_on_the_results": {"notes": ["The conductivity would be 12% higher without four-phonon scattering, and 4% lower in the relaxation-time approximation.", "Our own correction for the longest sound waves, which phono3py's mesh samples poorly, gives 5% of the conductivity.", "A separate calculation of its harmonic spectrum, by frozen waves, found no imaginary mode at its own wavevectors."]}, "run_times": {"this_property": ["Drawing of randomly displaced supercells: 1 s on 4 vCPUs (AMD EPYC).", "r²SCAN single point, 76 runs (spin-polarised): from 25 s (16 atoms, 112 k-points) to 6.5 min (32 atoms, 120 k-points) on 16 vCPUs, summing to 2.0 h.", "phono3py and FourPhonon, phonon Boltzmann transport with three-phonon scattering and randomly sampled four-phonon processes, after a fit of force constants to given forces (4 atoms, 3,375 three-phonon q-points): 97 s on 16 vCPUs (AMD EPYC).", "Together these used 33 vCPU-hours."]}}